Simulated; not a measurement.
{"formula": "Sr2Ni4GeP3", "space_group": "P4mm", "property": "electric field gradients and quadrupole couplings", "method": {"name": "r²SCAN", "program": "our DFT code", "known_error": "In our tests on 74 crystals, 83 quadrupole couplings of various elements lay typically 10% from the measured ones, and within 25% four times in five, though small ones can be far off."}, "notes": ["The gradients are for atoms at rest. Vzz is the tensor's principal value of largest size. A coupling is the size of eQVzz/h, for the isotope's tabulated quadrupole moment Q (Stone, IAEA, INDC(NDS)-0833, 2021). A site's number counts its element's sites in the structure's order."], "caution": "Some of these results are doubtful; see the notes after them.", "structure": {"cell": {"a": 3.961, "c": 10.782}, "sites": [["Sr", "1a", 0, 0, 0], ["Sr", "1b", 0.5, 0.5, 0.4889], ["Ni", "2c", 0.5, 0, 0.2509], ["Ni", "2c", 0.5, 0, 0.7492], ["Ge", "1a", 0, 0, 0.6352], ["P", "1a", 0, 0, 0.3512], ["P", "1b", 0.5, 0.5, 0.1521], ["P", "1b", 0.5, 0.5, 0.8417]], "relaxed_in": "r²SCAN", "starting_structure": "a calculated one, made by putting other elements into a structure from the Materials Project or the Crystallography Open Database and relaxing it with the learned potential PET-OMat"}, "values": {"sites": {"Sr1": {"Vzz_1e21_V_per_m2": -1.79, "asymmetry": 0.0, "isotope": "87Sr", "quadrupole_coupling_size_MHz": 13.2, "highest_NQR_line_MHz": 2.2}, "Sr2": {"Vzz_1e21_V_per_m2": -0.81, "asymmetry": 0.0, "isotope": "87Sr", "quadrupole_coupling_size_MHz": 5.94, "highest_NQR_line_MHz": 0.99}, "Ni1": {"Vzz_1e21_V_per_m2": 1.27, "asymmetry": 0.08, "isotope": "61Ni", "quadrupole_coupling_size_MHz": 4.98, "highest_NQR_line_MHz": 2.49}, "Ni2": {"Vzz_1e21_V_per_m2": -1.27, "asymmetry": 0.93, "isotope": "61Ni", "quadrupole_coupling_size_MHz": 4.97, "highest_NQR_line_MHz": 2.82}, "Ge": {"Vzz_1e21_V_per_m2": 10.2, "asymmetry": 0.0, "Vzz_axis": "along c", "isotope": "73Ge", "quadrupole_coupling_size_MHz": 48.3, "highest_NQR_line_MHz": 8.05}, "P1": {"Vzz_1e21_V_per_m2": 4.29, "asymmetry": 0.0}, "P2": {"Vzz_1e21_V_per_m2": 1.91, "asymmetry": 0.0}, "P3": {"Vzz_1e21_V_per_m2": 3.01, "asymmetry": 0.0}}}, "ground_state": {"method": "r²SCAN", "program": "our DFT code", "energy_above_hull_meV_per_atom": 32, "magnetic_order": "none"}, "notes_on_the_results": {"notes": ["By Löwdin's projections, Ge's p orbital along the axis of Vzz holds 0.89 electrons, and the two across it 1.06 each on average. These counts move charge from anions to cations, so they compare only between sites with like neighbours, and to about 0.03 electron. In our tests an imbalance of under 0.2 electron followed the gradient poorly.", "The gradient at Ni1 and Ni2 is less sure than the known error says. In our repeats of gradients over 0.3 × 10²¹ V/m² that passed our other checks, our DFT code's and VASP's sizes differed by over a quarter at 17 of 48 sites of Ni and 12 of 44 of Ir, against 4% of all others.", "At Sr1, Sr2, Ni1, Ni2, P1, P2 and P3, a coarser mesh of k-points may change the gradient by up to a quarter, or by 0.04 × 10²¹ V/m² where it is small.", "Where the asymmetry is near 1, Vzz's sign and axis say little."]}, "run_times": {"this_property": ["Our DFT code, r²SCAN single point with electric field gradients (10 atoms, 2,250 k-points): 26 s on 16 vCPUs (AMD EPYC).", "Our DFT code, r²SCAN single point with electric field gradients (10 atoms, 1,024 k-points): 49 s on 4 vCPUs (AMD EPYC).", "Our DFT code, r²SCAN single point (10 atoms, 486 k-points): 33 s on 4 vCPUs (AMD EPYC).", "Together these used 12 vCPU-minutes."]}}